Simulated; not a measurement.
{"material": "amorphous Sb₁₇Ge₅Se₅₅Te₂₃", "family": "selector and phase-change alloys", "design": {"base": "Se", "second": "Sb", "second_percent": 17, "third": "Ge", "third_percent": 5, "fourth": "Te", "fourth_percent": 23}, "nominal_atomic_percent": {"Ge": 5.0, "Sb": 17.0, "Se": 55.0, "Te": 23.0}, "method": "A learned potential (a NEP) made 4 melts of about 100 atoms at 1400 K. The DFT code then cooled them on r²SCAN+rVV10's own forces, from 1200 to 300 K at 14 K/ps under 0.3 GPa, at Γ, with large-core PAW datasets, a cutoff of 300 eV, a smearing of 0.15 eV, steps of 10 fs and a loose convergence of the electrons. It then relaxed the atoms and the volume at 0 K, with its usual datasets. The load was chosen to bring six trial glasses near their measured densities when a learned potential cooled them. So fast a quench leaves more disorder than a real glass has, and the composition may really crystallise or unmix. The DFT code calculated the cells in r²SCAN+rVV10 at Γ, without spin. A cell counts as relaxed if no force is over 0.15 eV/Å. A learned potential proposes how the ions follow a strain or a field, and directions in which it slides are pinned. That can leave one cell's modulus a fifth too high. The moduli are Voigt's averages, an upper bound. Neighbours are counted within 0.4 Å of the sum of their covalent radii but not across four-membered rings, and their means are over the atoms. The mean bond length averages each kind of bond's median. The formation energy is from the elements' crystals, in the same build and at the same cutoff but on their own k-meshes, with no correction. The electrons' responses are plain r²SCAN's. ε∞ and the Born charges are by perturbation theory, on a shifted 2×2×2 mesh. The spectrum is the DFT code's, of independent electrons on a 2×2×2 mesh, with the empty bands raised by HSE06's shift. Tauc's line is fitted where α is 100,000 to 400,000 per cm. The index is at 1550 nm, from that spectrum alone. The index leaves out the defects' absorption, below the Tauc gap or under 0.25 eV in r²SCAN. From that cut up to the foot of the range of Tauc's fit, or to 0.2 eV above the cut if that is higher, ε₂ is capped by a curve of Tauc's form, (1 − cut/E)², which is scaled to meet the spectrum there, so that ε₂ falls to zero with no step. That shape is a choice. The index's standard error holds the cut and the cap still. A nearly gapless cell's index can be a fifth from the others'. In plain r²SCAN the mean gap of the cells is 1.06 eV at Γ, but 0.93 eV on the spectrum's mesh, so a gap at Γ can overstate a cell's band gap.", "check_against_measurements": "None of these values has been checked against measurements.", "density_g_per_cm3": {"mean": 4.977, "standard_error": 0.037, "cells": 4}, "youngs_modulus_gpa": null, "refractive_index": {"mean": 3.228, "standard_error": 0.059, "cells": 4}, "static_dielectric_constant": {"mean": 20.193, "standard_error": 2.251, "cells": 4}, "tauc_gap_ev": {"mean": 1.223, "standard_error": 0.03, "cells": 4}, "mean_coordination": {"mean": 2.35, "standard_error": 0.023, "cells": 4}, "mean_bond_length_angstrom": {"mean": 2.583, "standard_error": 0.004, "cells": 4}, "formation_energy_ev_per_atom": {"mean": -0.055, "standard_error": 0.003, "cells": 4}, "reuss_lower_bound_on_youngs_modulus_gpa": null, "neighbours": {"Ge": {"Sb": {"number": 0.05, "median_distance_angstrom": 2.683}, "Se": {"number": 3.4, "median_distance_angstrom": 2.375}, "Te": {"number": 0.55, "median_distance_angstrom": 2.6}}, "Sb": {"Se": {"number": 2.647, "median_distance_angstrom": 2.622}, "Te": {"number": 0.382, "median_distance_angstrom": 2.857}}, "Se": {"Ge": {"number": 0.309, "median_distance_angstrom": 2.375}, "Sb": {"number": 0.818, "median_distance_angstrom": 2.622}, "Se": {"number": 0.373, "median_distance_angstrom": 2.379}, "Te": {"number": 0.505, "median_distance_angstrom": 2.592}}, "Te": {"Ge": {"number": 0.12, "median_distance_angstrom": 2.6}, "Sb": {"number": 0.283, "median_distance_angstrom": 2.857}, "Se": {"number": 1.207, "median_distance_angstrom": 2.592}, "Te": {"number": 0.696, "median_distance_angstrom": 2.804}}}, "spectrum": {"note": "Near and below the gap it includes the defect states that so fast a quench leaves. There one cell's transition can dominate, and so coarse a mesh can exaggerate it.", "photon_energy_ev": [0.2, 0.7, 1.2, 1.7, 2.2, 2.7, 3.2, 3.7, 4.2], "epsilon_2": [0.0, 0.0, 0.129, 3.092, 8.31, 11.507, 12.431, 11.657, 10.494]}, "each_cells_hse06_gap_between_levels_at_gamma_ev": [1.324, 1.525, 1.541, 1.47], "hse06_shift_of_the_spectrum_ev": 0.426, "each_cells_refractive_index": [3.391, 3.168, 3.128, 3.217], "notes_on_the_results": {"why_null": "Values of youngs_modulus_gpa and reuss_lower_bound_on_youngs_modulus_gpa that aren't known to be sound are left out.", "remarks": ["HSE06's highest filled and lowest empty levels at Γ may be a defect's.", "HSE06's shift is how much further apart it puts the six levels on each side of the gap, on average, than r²SCAN does.", "Tauc's line is fitted to the cells' mean r²SCAN spectrum of independent electrons, raised by HSE06's shift, where α is 100,000 to 400,000 cm⁻¹.", "The cells that have a spectrum have a mean density of 4.977 g/cm³.", "The index depends on the place and the shape of its cut. With a linear ramp from 0.2 eV below the cut to 0.2 eV above it, in place of the cap, it would be 3.229."]}, "run_times": ["melt and quench on a learned NEP in LAMMPS, and an anneal on PET-MAD-S 1.6, of which only 4 hot melts are used here, 6 runs (96 to 104 atoms): 646 to 1,484 s each on 4 vCPUs (AMD EPYC, Intel Xeon).", "r²SCAN+rVV10 dynamics in the DFT code, for one of a quench's four stages, 16 runs (96 to 104 atoms): 221 to 406 s each on one H100.", "r²SCAN+rVV10 relaxation, 4 runs (96 to 104 atoms): 124 to 329 s each on 8 vCPUs (AMD EPYC).", "r²SCAN optical spectrum and HSE06 levels in the DFT code, 4 runs (96 to 104 atoms): 156 to 316 s each on 16 vCPUs (AMD EPYC, Intel Xeon).", "r²SCAN+rVV10 elastic constants in the DFT code, with the ions' moves proposed by the learned potential PET-MAD-S 1.6, 4 runs (96 to 104 atoms): 181 to 295 s each on 16 vCPUs (AMD EPYC, Intel Xeon).", "r²SCAN response to a field in the DFT code, 4 runs (96 to 104 atoms): 23 to 32 s each on one H100.", "r²SCAN+rVV10 force constants in the DFT code, along moves proposed by the learned potential PET-MAD-S 1.6, 4 runs (96 to 104 atoms): 176 to 286 s each on 16 vCPUs (AMD EPYC, Intel Xeon)."]}